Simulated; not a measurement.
{"formula": "CaSb2S4", "space_group": "C2", "property": "refractive index and optical absorption", "method": {"name": "r²SCAN+rVV10 by independent particles, moved to HSE06's gap, without excitons, local fields, phonons or spin–orbit coupling", "program": "dft", "known_error": "In our tests on 54 crystals with direct gaps over 1.2 eV, it missed the refractive index measured below the gap by 3% on average, while Abbe numbers were about a quarter too high, and absorption near the edge was often only half the measured."}, "notes": ["If p, d or f levels of Sb form a band edge, spin–orbit coupling mixes them, which can brighten a weak or forbidden transition, though not one that parity forbids, and can shrink the spread between polarisations.", "The onsets share the error of HSE06's gap. In our tests on 150 semiconductors to which it gave 1 to 4 eV, HSE06 missed the measured gap by 0.3 eV on average, and was up to about 1 eV too narrow in ionic ones.", "Coordinates of k are in the reciprocal axes of the conventional cell.", "The remaining notes are on the crystal's structure and ground state.", "The gap in r²SCAN+rVV10 is typically 20 to 30% too narrow, by our tests."], "values": {"refractive_index_at_long_wavelengths": 2.76, "electronic_permittivity": 7.64, "refractive_index_at_589_nm": 3.05, "refractive_index_at_589_nm_by_polarisation": {"along b": 2.81, "at 5° from a": 3.16, "nearly perpendicular to the ab plane": 3.18}, "birefringence_at_long_wavelengths": 0.269, "birefringence_at_589_nm": 0.369, "abbe_number": null, "onset_of_direct_absorption_at_1_per_μm_eV": 2.67, "onset_above_band_gap_eV": 0.53, "onset_of_direct_absorption_at_10_per_μm_eV": 3.09, "direct_absorption_at_589_nm_per_μm": 0, "efficiency_of_an_ideal_solar_cell_0.5_μm_thick_by_direct_absorption_percent": 9.9}, "structure": {"cell": {"a": 12.26, "b": 9.383, "c": 8.591, "beta": 134.21}, "sites": [["Ca", "2a", 0, 0, 0], ["Ca", "2b", 0, 0.1527, 0.5], ["Sb", "4c", 0.0034, 0.4958, 0.7312], ["Sb", "4c", 0.2135, 0.8089, 0.6983], ["S", "4c", 0.0356, 0.8762, 0.7305], ["S", "4c", 0.0602, 0.2479, 0.8652], ["S", "4c", 0.1932, 0.4167, 0.6494], ["S", "4c", 0.193, 0.5497, 0.2411]], "relaxed_in": "r²SCAN+rVV10", "starting_structure": "a calculated one from the Alexandria database"}, "ground_state": {"method": "r²SCAN+rVV10", "program": "dft", "energy_above_hull_meV_per_atom": 69, "magnetic_order": "none"}, "notes_on_the_results": {"notes": ["Every transition is moved up by 0.45 eV, which makes the least direct gap 2.14 eV, as in HSE06. That is also its band gap.", "The transition across r²SCAN+rVV10's least direct gap, at the zone-boundary point k = (0.5, 0.5, −0.5), is forbidden or nearly so: its Kane energy 2|p|²/m is under 0.01 eV. The first transition at that point whose mean Kane energy is 1 eV or more lies 1.09 eV higher.", "Direct absorption that is under 1 per μm, but can still matter in a thick piece, begins at the least direct gap of 2.14 eV.", "Some polarisation reaches 1 per μm at 2.42 eV, and at 2.75 eV all of them do, a spread of 0.34 eV. The first polarisation lies along b and the last at 63° from a, 90° apart.", "Up to 9 eV, the mean ε₂, smoothed by 0.1 eV, has a peak of 13 at 4.2 eV.", "The mean index rises by 0.2979 from 656 to 486 nm, for an Abbe number of 6.9, which doesn't count, since the crystal absorbs at or near those wavelengths.", "Sunlight (AM1.5G) offers 11.8 mA/cm² above the band gap of 2.14 eV, of which a film 500 nm thick on a mirror, with no reflection at its front, absorbs 5.9. With only the radiative loss of a perfect absorber with that gap, a film's efficiency would be 9.9%.", "The remaining notes are on the crystal's structure and ground state.", "The crystal's relaxation began in space group P1 with 14 atoms in the primitive cell, and ended within 0.03 Å of the higher symmetry of space group C2."]}, "run_times": {"this_property": ["HSE06 single point with band energies (14 atoms, 3×3×3 k-mesh, bands at 9 k-points): 34 s on 16 vCPUs (AMD EPYC).", "r²SCAN+rVV10 single point with independent-particle optics (14 atoms, 4×4×4 k-mesh, 139 bands, k·p interpolation between the k-points): 41 s on 16 vCPUs (AMD EPYC).", "r²SCAN+rVV10 single point with independent-particle optics (14 atoms, 4×4×4 k-mesh, 1 k-point for the optics, 35 empty bands): 25 s on 16 vCPUs (AMD EPYC).", "Together these used 27 vCPU-minutes."]}}